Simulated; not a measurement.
{"material": "Fe₂B on ZnO(0001)", "family": "contacts to zinc oxide and gallium oxide", "design": {"semiconductor": "ZnO", "face": "(0001)", "contact": "Fe2B"}, "name": "Fe₂B on ZnO(0001)", "semiconductor": "ZnO", "semiconductor_face": "(0001)", "contact": "Fe2B", "contact_structure": "relaxed from COD 1511153", "contact_space_group": "I4/mcm", "spin": "collinear, started from parallel moments", "terminating_element": null, "segregated_element": null, "method": "Periodic cells of alternating semiconductor and contact, each with two interfaces and its own orientation of the contact, which takes the strain. The learned potential PET-MAD chose each cell's endings and arrangement. Our DFT code then relaxed all but the semiconductor's middle in r²SCAN (PAW, 480 eV). A barrier joins r²SCAN's Fermi level to the bulk's HSE06 band edges through the electrostatic potential in that middle, with spin–orbit coupling in the valence edge. It is the named face's, and the interface energy is the mean of that face's and the opposite one's. The interface energy is against the bulk semiconductor and the strained contact, whose strain energy is r²SCAN's, at the chemical potentials given, which are in the middle of any range that is left free, and against the pure element for any added atoms. What any stress in that crystal adds to their difference is taken out. The comparison with measurements doesn't test that strain energy. The interface energy with no reservoir has each cell at the potentials that favour it least, of those that the two crystals allow. A relaxation has settled once its forces are under 0.12 eV/Å and the next step promises under 0.03 eV, or once they are under 0.35 eV/Å and two steps have gained under 0.03 eV.", "check_against_measurements": {"summary": "This method failed its comparison with measurements on such contacts. Against published electron barriers of 28 contacts on ZnO and β-Ga₂O₃, it was 0.57 eV off (root mean square), and 0.28 eV too low on average. The difference between two contacts was 0.75 eV off, which is worse than the 0.25 eV of predicting none, as it makes barriers vary with the metal far more than measured ones do. Compounds and interface energies are unchecked. That comparison came before the search was made to favour stoichiometric faces, and a rerun of most of its cases was still worse than predicting none. The calculated gaps of ZnO and β-Ga₂O₃ are only 2.50 and 4.19 eV, against a measured 3.35 (as quoted in Allen's thesis, University of Canterbury, 2008) and 4.88 (as quoted by Mock et al., Physical Review B 96, 245205, 2017), so hole barriers are probably too low. So these values are this method's, and aren't known to be a real contact's.", "properties": {}}, "notes": ["on this polar face the barrier is rough, as the potential's slope in the semiconductor's middle is followed in a straight line to the face", "every interface is clean and at 0 K; the search lets the outer 3 to 4 Å of each crystal mix, which for a reactive metal can take up most or all of the contact, as that may be only 11 Å thick", "the search is short and can miss the lowest arrangement, and the barriers have no image lowering or band bending", "the k-mesh is shifted to leave out the zone's centre, so states at a band's very edge aren't sampled; a negative barrier means that the Fermi level lies in the band, and its size is rough", "VASP supplied the band edges' small steps from the k-mesh to the true extrema, and the spin–orbit shift", "in choosing the cells, any more or less O than a stoichiometric face has was priced at whichever end of the semiconductor's range of chemical potentials favours it least", "the search could add or remove outer atoms, so the element that meets the contact needn't be the one that usually ends this face"], "electron_barrier_eV": null, "hole_barrier_eV": null, "hse06_band_gap_eV": 2.5, "interface_energy_J_per_m2": 2.37, "interface_energy_with_no_reservoir_J_per_m2": 2.44, "values_are": "means over the cells", "cells_without_a_result": 0, "barrier_standard_error_eV": null, "barrier_standard_error_is": null, "chemical_potentials_against_the_elements_eV": {"Zn": -1.64, "O": -1.64, "Fe": -0.18, "B": -0.37}, "cells": [{"contact_face": "(110)", "contact_strains_percent": [3.1, 1.2], "area_angstrom2": 63.6, "formula": "B34Fe64O63Zn63", "electron_barrier_eV": null, "hole_barrier_eV": null, "interface_energy_J_per_m2": 2.41, "rough_electron_barrier_at_the_opposite_face_eV": null, "k_mesh": [4, 4, 1], "largest_force_eV_per_angstrom": 0.119, "relaxation_settled": true, "thickest_mixed_layer_angstrom": 0.0, "contact_atoms": 98, "contact_atoms_over_3.6_angstrom_from_the_semiconductors": 67, "structure_from_the_learned_potential": {"lattice_angstrom": [[-1.619, 8.415, 0.0], [-6.478, -5.61, 0.0], [3.207, 0.889, 37.317]], "species": ["Fe", "Fe", "Fe", "Fe", "B", "B", "B", "B", "B", "B", "B", "B", "Fe", "Fe", "Fe", "Fe", "Fe", "Fe", "Fe", "Fe", "Fe", "Fe", "Fe", "Fe", "B", "O", "O", "O", "O", "O", "O", "O", "Zn", "Zn", "Zn", "Zn", "Zn", "Zn", "Zn", "O", "O", "O", "O", "O", "O", "O", "Zn", "Zn", "Zn", "Zn", "Zn", "Zn", "Zn", "O", "O", "O", "O", "O", "O", "O", "Zn", "Zn", "Zn", "Zn", "Zn", "Zn", "Zn", "O", "O", "O", "O", "O", "O", "O", "Zn", "Zn", "Zn", "Zn", "Zn", "Zn", "Zn", "O", "O", "O", "O", "O", "O", "O", "Zn", "Zn", "Zn", "Zn", "Zn", "Zn", "Zn", "O", "O", "O", "O", "O", "O", "O", "Zn", "Zn", "Zn", "Zn", "Zn", "Zn", "Zn", "O", "O", "O", "O", "O", "O", "O", "Zn", "Zn", "Zn", "Zn", "Zn", "Zn", "Zn", "Zn", "Zn", "Zn", "Zn", "O", "O", "O", "O", "O", "O", "O", "Zn", "Zn", "Zn", "Zn", "Zn", "O", "O", "O", "Zn", "O", "O", "O", "O", "Zn", "Zn", "Zn", "Zn", "B", "Fe", "Fe", "Fe", "Fe", "B", "B", "B", "B", "B", "B", "B", "B", "Fe", "Fe", "Fe", "Fe", "Fe", "Fe", "Fe", "Fe", "Fe", "Fe", "Fe", "Fe", "Fe", "Fe", "Fe", "Fe", "B", "B", "B", "B", "B", "B", "B", "B", "Fe", "Fe", "Fe", "Fe", "Fe", "Fe", "Fe", "Fe", "Fe", "Fe", "Fe", "Fe", "Fe", "Fe", "Fe", "Fe", "B", "B", "B", "B", "B", "B", "B", "B", "Fe", "Fe", "Fe", "Fe", "Fe", "Fe", "Fe", "Fe", "Fe", "Fe", "Fe", "Fe"], "cartesian_positions_angstrom": [[-4.882, -3.555, -14.742], [-5.728, 0.67, -14.699], [-1.623, -0.732, -14.714], [-2.558, 3.468, -14.686], [-3.646, -0.108, -14.256], [-0.045, 0.647, -14.174], [-0.535, 2.914, -14.196], [-3.308, -2.001, -14.227], [-4.117, 2.102, -14.172], [-4.557, 4.115, -14.186], [-7.724, 1.261, -14.134], [-0.912, 4.834, -14.146], [-5.309, -1.437, -13.687], [-2.038, 1.367, -13.634], [-6.145, 2.747, -13.624], [-2.962, 5.571, -13.551], [-6.046, -3.651, -12.734], [-4.441, 0.793, -12.696], [-3.785, -3.174, -12.644], [-2.062, 7.903, -12.593], [-6.76, 0.33, -12.582], [-2.744, -0.89, -12.601], [-1.477, 3.591, -12.563], [-3.801, 3.271, -12.551], [-3.529, 5.713, -11.74], [-3.372, -0.019, -10.912], [-4.877, -2.981, -10.94], [-4.668, 2.817, -10.803], [-0.038, -0.043, -10.724], [-1.506, 2.926, -10.699], [-6.527, 0.05, -10.686], [-3.27, 5.631, -10.386], [-6.386, 1.953, -10.273], [-4.951, -1.068, -10.307], [-3.09, 1.851, -10.191], [-6.506, -3.8, -10.084], [-1.704, -0.777, -10.043], [-1.55, 4.71, -9.946], [-4.984, 4.553, -10.001], [-4.872, -0.966, -8.292], [-6.443, 1.896, -8.251], [-3.209, 1.848, -8.219], [-6.474, -3.748, -8.151], [-1.64, -0.903, -8.115], [-1.62, 4.686, -8.026], [-4.882, 4.672, -8.088], [-6.43, 0.037, -7.546], [-3.304, -0.008, -7.524], [-8.055, 2.779, -7.513], [-4.832, 2.769, -7.513], [-1.626, 2.782, -7.475], [-4.884, -2.774, -7.486], [-3.261, 5.634, -7.471], [-4.864, -2.798, -5.537], [-6.464, 0.01, -5.575], [-3.254, 0.002, -5.566], [-4.853, 2.799, -5.556], [0.006, -0.005, -5.554], [-1.62, 2.8, -5.524], [-3.244, 5.618, -5.516], [-6.477, -3.749, -4.892], [-1.608, 4.684, -4.906], [-4.865, -0.93, -4.888], [-6.474, 1.867, -4.894], [-1.626, -0.922, -4.899], [-3.241, 1.864, -4.89], [-4.862, 4.668, -4.897], [-6.478, -3.74, -2.929], [-1.619, 4.675, -2.929], [-4.858, -0.935, -2.929], [-6.478, 1.87, -2.929], [-1.619, -0.935, -2.929], [-3.239, 1.87, -2.929], [-4.858, 4.675, -2.929], [-4.858, -2.805, -2.296], [-6.478, 0.0, -2.296], [-3.239, 0.0, -2.296], [-4.858, 2.805, -2.296], [0.0, 0.0, -2.296], [-1.619, 2.805, -2.296], [-3.239, 5.61, -2.296], [-4.858, -2.805, -0.316], [-6.478, 0.0, -0.316], [-3.239, 0.0, -0.316], [-4.858, 2.805, -0.316], [0.0, 0.0, -0.316], [-1.619, 2.805, -0.316], [-3.239, 5.61, -0.316], [-6.478, -3.74, 0.316], [-1.619, 4.675, 0.316], [-4.858, -0.935, 0.316], [-6.478, 1.87, 0.316], [-1.619, -0.935, 0.316], [-3.239, 1.87, 0.316], [-4.858, 4.675, 0.316], [-6.478, -3.74, 2.296], [-1.619, 4.675, 2.296], [-4.858, -0.935, 2.296], [-6.478, 1.87, 2.296], [-1.619, -0.935, 2.296], [-3.239, 1.87, 2.296], [-4.858, 4.675, 2.296], [-4.858, -2.805, 2.929], [-6.478, 0.0, 2.929], [-3.239, 0.0, 2.929], [-4.858, 2.805, 2.929], [0.0, 0.0, 2.929], [-1.619, 2.805, 2.929], [-3.239, 5.61, 2.929], [-4.871, -2.798, 4.912], [-6.464, 0.002, 4.916], [-3.255, -0.021, 4.918], [-4.87, 2.809, 4.916], [0.001, 0.001, 4.962], [-1.6, 2.801, 4.917], [-3.238, 5.611, 4.922], [-6.465, -3.725, 5.547], [-1.606, 4.678, 5.494], [-4.87, -0.95, 5.56], [-6.465, 1.851, 5.528], [-1.639, -0.938, 5.515], [-3.237, 1.864, 5.456], [-4.877, 4.685, 5.498], [-8.093, 2.79, 7.905], [-3.303, 0.039, 8.103], [-4.825, -2.806, 8.276], [-6.476, -0.043, 8.21], [-4.9, 4.704, 7.482], [-1.588, 4.685, 7.478], [-3.231, 1.866, 7.43], [-4.883, -0.978, 7.56], [-1.645, -0.922, 7.551], [-6.444, -3.734, 7.59], [-6.463, 1.84, 7.572], [-3.239, 5.564, 8.03], [-1.651, 2.818, 8.065], [-4.807, 2.836, 8.044], [-1.833, -1.062, 10.502], [-6.626, -3.61, 10.683], [-3.221, 5.556, 9.988], [-1.688, 2.833, 10.018], [-4.735, 2.882, 9.99], [-6.232, 1.932, 10.587], [-1.589, 8.369, 10.473], [-3.343, 0.057, 10.079], [-6.457, -0.005, 10.233], [-4.826, -2.838, 10.357], [-1.654, 4.683, 10.876], [-3.232, 1.874, 10.938], [-4.688, 4.626, 10.967], [-4.822, -0.905, 11.095], [-0.08, -0.19, 11.958], [-1.956, -0.448, 12.816], [-5.196, -3.262, 12.63], [-6.311, 0.75, 12.684], [-2.991, 3.639, 12.787], [-0.52, 1.178, 13.012], [-1.832, 6.85, 13.075], [-5.02, 4.082, 13.085], [-4.643, 2.187, 13.088], [-1.377, 4.93, 13.1], [-0.872, 3.024, 13.126], [-3.736, -1.662, 13.141], [-4.162, 0.201, 13.158], [-6.69, 2.911, 13.556], [-3.571, 5.709, 13.598], [-2.585, 1.593, 13.609], [-5.733, -1.239, 13.646], [-4.132, -3.084, 14.764], [-0.895, -0.268, 14.875], [-7.431, 0.572, 14.783], [-6.452, -3.531, 14.736], [-5.133, 1.059, 14.757], [-1.805, 3.838, 14.857], [-4.175, 3.377, 14.856], [-3.304, -0.693, 14.879], [-3.426, 5.744, 15.869], [-6.648, 2.945, 15.896], [-2.564, 1.556, 15.911], [-5.83, -1.253, 15.925], [-3.773, -1.907, 16.468], [-0.51, 0.997, 16.453], [-4.606, 2.162, 16.468], [-1.383, 5.071, 16.473], [-5.004, 4.353, 16.459], [-1.747, 7.076, 16.463], [-4.22, 0.223, 16.473], [-0.895, 2.895, 16.461], [-5.327, -3.34, 16.97], [-2.088, -0.533, 16.984], [-6.232, 0.849, 16.985], [-2.97, 3.653, 17.002], [-5.447, 3.166, 18.103], [-2.246, 5.971, 18.123], [-4.653, -1.01, 18.113], [-1.415, 1.782, 18.127], [-4.574, 5.535, 18.13], [-7.811, 2.726, 18.114], [-3.712, 1.336, 18.147], [-6.993, -1.478, 18.141], [-2.951, 3.654, 19.272], [-6.195, 0.849, 19.271], [-2.129, -0.539, 19.245], [-5.336, -3.341, 19.278], [-4.966, 4.296, 19.802], [-1.734, 7.101, 19.786], [-4.175, 0.144, 19.795], [-0.907, 2.899, 19.803], [-4.585, 2.267, 19.804], [-1.365, 5.111, 19.801], [-3.778, -1.885, 19.795], [-0.516, 0.937, 19.791], [-6.603, 2.948, 20.304], [-3.402, 5.763, 20.315], [-5.807, -1.244, 20.324], [-2.552, 1.551, 20.33], [-5.033, 1.064, 21.466], [-1.776, 3.868, 21.452], [-4.166, -3.109, 21.472], [-0.98, -0.311, 21.402], [-4.101, 3.407, 21.486], [-7.354, 0.632, 21.472], [-3.28, -0.738, 21.447], [-6.483, -3.56, 21.48]]}, "structure_relaxed_in_r2scan": {"lattice_angstrom": [[-1.619, 8.415, 0.0], [-6.478, -5.61, 0.0], [3.159, 0.856, 38.342]], "species": ["Fe", "Fe", "Fe", "Fe", "B", "B", "B", "B", "B", "B", "B", "B", "Fe", "Fe", "Fe", "Fe", "Fe", "Fe", "Fe", "Fe", "Fe", "Fe", "Fe", "Fe", "B", "O", "O", "O", "O", "O", "O", "O", "Zn", "Zn", "Zn", "Zn", "Zn", "Zn", "Zn", "O", "O", "O", "O", "O", "O", "O", "Zn", "Zn", "Zn", "Zn", "Zn", "Zn", "Zn", "O", "O", "O", "O", "O", "O", "O", "Zn", "Zn", "Zn", "Zn", "Zn", "Zn", "Zn", "O", "O", "O", "O", "O", "O", "O", "Zn", "Zn", "Zn", "Zn", "Zn", "Zn", "Zn", "O", "O", "O", "O", "O", "O", "O", "Zn", "Zn", "Zn", "Zn", "Zn", "Zn", "Zn", "O", "O", "O", "O", "O", "O", "O", "Zn", "Zn", "Zn", "Zn", "Zn", "Zn", "Zn", "O", "O", "O", "O", "O", "O", "O", "Zn", "Zn", "Zn", "Zn", "Zn", "Zn", "Zn", "Zn", "Zn", "Zn", "Zn", "O", "O", "O", "O", "O", "O", "O", "Zn", "Zn", "Zn", "Zn", "Zn", "O", "O", "O", "Zn", "O", "O", "O", "O", "Zn", "Zn", "Zn", "Zn", "B", "Fe", "Fe", "Fe", "Fe", "B", "B", "B", "B", "B", "B", "B", "B", "Fe", "Fe", "Fe", "Fe", "Fe", "Fe", "Fe", "Fe", "Fe", "Fe", "Fe", "Fe", "Fe", "Fe", "Fe", "Fe", "B", "B", "B", "B", "B", "B", "B", "B", "Fe", "Fe", "Fe", "Fe", "Fe", "Fe", "Fe", "Fe", "Fe", "Fe", "Fe", "Fe", "Fe", "Fe", "Fe", "Fe", "B", "B", "B", "B", "B", "B", "B", "B", "Fe", "Fe", "Fe", "Fe", "Fe", "Fe", "Fe", "Fe", "Fe", "Fe", "Fe", "Fe"], "cartesian_positions_angstrom": [[-4.88, -3.453, -15.086], [-5.685, 0.759, -15.046], [-1.611, -0.65, -15.069], [-2.472, 3.552, -15.066], [-3.664, -0.034, -14.47], [-0.051, 0.818, -14.453], [-0.438, 2.844, -14.472], [-3.276, -1.967, -14.514], [-4.124, 2.239, -14.448], [-4.497, 4.217, -14.501], [-7.716, 1.357, -14.439], [-0.888, 4.928, -14.452], [-5.329, -1.33, -13.841], [-2.078, 1.452, -13.828], [-6.153, 2.838, -13.808], [-2.859, 5.655, -13.789], [-5.983, -3.628, -12.72], [-4.451, 0.972, -12.686], [-3.69, -3.12, -12.816], [-1.964, 8.019, -12.665], [-6.893, 0.375, -12.659], [-2.823, -0.868, -12.741], [-1.389, 3.609, -12.688], [-3.885, 3.384, -12.66], [-3.472, 5.666, -11.89], [-3.343, -0.008, -10.922], [-4.928, -2.988, -10.969], [-4.682, 2.719, -10.866], [-0.06, 0.005, -10.754], [-1.556, 2.959, -10.801], [-6.506, 0.072, -10.782], [-3.215, 5.645, -10.515], [-6.42, 1.966, -10.212], [-4.921, -1.061, -10.316], [-3.09, 1.845, -10.142], [-6.546, -3.746, -10.057], [-1.712, -0.794, -10.053], [-1.524, 4.726, -9.955], [-4.963, 4.544, -10.132], [-4.866, -0.97, -8.307], [-6.466, 1.883, -8.231], [-3.205, 1.849, -8.187], [-6.489, -3.75, -8.134], [-1.642, -0.925, -8.132], [-1.616, 4.687, -8.046], [-4.876, 4.661, -8.195], [-6.42, 0.02, -7.532], [-3.298, -0.018, -7.523], [-8.079, 2.778, -7.504], [-4.841, 2.785, -7.529], [-1.625, 2.793, -7.453], [-4.86, -2.792, -7.519], [-3.275, 5.612, -7.494], [-4.858, -2.805, -5.558], [-6.464, 0.008, -5.563], [-3.257, 0.0, -5.56], [-4.857, 2.803, -5.564], [0.004, -0.006, -5.543], [-1.622, 2.801, -5.504], [-3.249, 5.612, -5.532], [-6.471, -3.746, -4.898], [-1.614, 4.689, -4.907], [-4.864, -0.941, -4.894], [-6.472, 1.869, -4.899], [-1.63, -0.927, -4.904], [-3.248, 1.864, -4.895], [-4.863, 4.668, -4.9], [-6.478, -3.74, -2.929], [-1.619, 4.675, -2.929], [-4.858, -0.935, -2.929], [-6.478, 1.87, -2.929], [-1.619, -0.935, -2.929], [-3.239, 1.87, -2.929], [-4.858, 4.675, -2.929], [-4.858, -2.805, -2.296], [-6.478, 0.0, -2.296], [-3.239, 0.0, -2.296], [-4.858, 2.805, -2.296], [0.0, 0.0, -2.296], [-1.619, 2.805, -2.296], [-3.239, 5.61, -2.296], [-4.858, -2.805, -0.316], [-6.478, 0.0, -0.316], [-3.239, 0.0, -0.316], [-4.858, 2.805, -0.316], [0.0, 0.0, -0.316], [-1.619, 2.805, -0.316], [-3.239, 5.61, -0.316], [-6.478, -3.74, 0.316], [-1.619, 4.675, 0.316], [-4.858, -0.935, 0.316], [-6.478, 1.87, 0.316], [-1.619, -0.935, 0.316], [-3.239, 1.87, 0.316], [-4.858, 4.675, 0.316], [-6.478, -3.74, 2.296], [-1.619, 4.675, 2.296], [-4.858, -0.935, 2.296], [-6.478, 1.87, 2.296], [-1.619, -0.935, 2.296], [-3.239, 1.87, 2.296], [-4.858, 4.675, 2.296], [-4.858, -2.805, 2.929], [-6.478, 0.0, 2.929], [-3.239, 0.0, 2.929], [-4.858, 2.805, 2.929], [0.0, 0.0, 2.929], [-1.619, 2.805, 2.929], [-3.239, 5.61, 2.929], [-4.876, -2.809, 4.902], [-6.465, 0.008, 4.908], [-3.239, -0.022, 4.907], [-4.87, 2.8, 4.908], [0.002, -0.0, 4.942], [-1.598, 2.796, 4.906], [-3.236, 5.612, 4.914], [-6.468, -3.736, 5.575], [-1.605, 4.672, 5.504], [-4.862, -0.949, 5.539], [-6.474, 1.859, 5.556], [-1.624, -0.938, 5.548], [-3.233, 1.862, 5.473], [-4.873, 4.68, 5.501], [-8.096, 2.792, 8.048], [-3.293, 0.033, 8.127], [-4.818, -2.798, 8.246], [-6.464, -0.056, 8.183], [-4.888, 4.686, 7.471], [-1.592, 4.666, 7.477], [-3.228, 1.862, 7.436], [-4.864, -0.97, 7.514], [-1.627, -0.931, 7.567], [-6.453, -3.748, 7.593], [-6.478, 1.846, 7.577], [-3.235, 5.552, 8.06], [-1.655, 2.806, 8.118], [-4.808, 2.825, 8.074], [-1.85, -1.109, 10.556], [-6.572, -3.556, 10.723], [-3.224, 5.512, 10.013], [-1.696, 2.831, 10.066], [-4.735, 2.847, 10.011], [-6.24, 1.87, 10.596], [-1.575, 8.382, 10.436], [-3.329, 0.049, 10.086], [-6.436, -0.042, 10.168], [-4.801, -2.812, 10.247], [-1.606, 4.702, 10.88], [-3.228, 1.837, 10.982], [-4.755, 4.61, 10.95], [-4.824, -0.907, 11.109], [-0.168, -0.134, 11.931], [-2.07, -0.416, 12.846], [-5.176, -3.204, 12.745], [-6.261, 0.844, 12.829], [-2.978, 3.674, 12.789], [-0.539, 1.239, 12.976], [-1.83, 6.927, 13.075], [-4.957, 4.058, 13.123], [-4.594, 2.2, 13.148], [-1.425, 5.066, 13.116], [-0.891, 3.005, 13.171], [-3.798, -1.551, 13.163], [-4.188, 0.273, 13.208], [-6.684, 2.96, 13.642], [-3.526, 5.774, 13.707], [-2.555, 1.65, 13.752], [-5.814, -1.207, 13.77], [-4.145, -3.063, 14.889], [-0.913, -0.25, 14.958], [-7.433, 0.653, 14.972], [-6.595, -3.536, 14.98], [-4.997, 1.14, 15.01], [-1.758, 3.932, 14.969], [-4.203, 3.442, 15.0], [-3.386, -0.698, 15.029], [-3.372, 5.806, 16.125], [-6.617, 3.003, 16.127], [-2.556, 1.608, 16.166], [-5.794, -1.193, 16.162], [-3.772, -1.951, 16.738], [-0.545, 0.921, 16.756], [-4.589, 2.271, 16.767], [-1.356, 5.104, 16.752], [-5.01, 4.446, 16.734], [-1.755, 7.186, 16.744], [-4.194, 0.24, 16.775], [-0.941, 3.01, 16.757], [-5.408, -3.311, 17.332], [-2.166, -0.507, 17.334], [-6.227, 0.904, 17.356], [-2.988, 3.709, 17.34], [-5.39, 3.243, 18.51], [-2.153, 6.042, 18.511], [-4.578, -0.973, 18.51], [-1.34, 1.843, 18.521], [-4.595, 5.573, 18.544], [-7.843, 2.77, 18.538], [-3.791, 1.365, 18.563], [-7.027, -1.438, 18.553], [-2.937, 3.709, 19.746], [-6.176, 0.906, 19.748], [-2.123, -0.49, 19.738], [-5.362, -3.3, 19.74], [-4.973, 4.344, 20.315], [-1.733, 7.14, 20.307], [-4.169, 0.128, 20.31], [-0.927, 2.928, 20.315], [-4.595, 2.368, 20.318], [-1.364, 5.185, 20.31], [-3.783, -1.833, 20.309], [-0.544, 0.981, 20.313], [-6.629, 3.005, 20.883], [-3.396, 5.808, 20.878], [-5.832, -1.215, 20.891], [-2.595, 1.594, 20.893], [-4.983, 1.126, 22.089], [-1.745, 3.941, 22.064], [-4.17, -3.063, 22.082], [-0.925, -0.256, 22.053], [-4.188, 3.468, 22.13], [-7.414, 0.675, 22.114], [-3.372, -0.732, 22.115], [-6.624, -3.542, 22.138]]}}, {"contact_face": "(211)", "contact_strains_percent": [3.2, -3.5], "area_angstrom2": 54.5, "formula": "B26Fe54O54Zn54", "electron_barrier_eV": null, "hole_barrier_eV": null, "interface_energy_J_per_m2": 2.33, "rough_electron_barrier_at_the_opposite_face_eV": null, "k_mesh": [4, 4, 1], "largest_force_eV_per_angstrom": 0.096, "relaxation_settled": true, "thickest_mixed_layer_angstrom": 0.0, "contact_atoms": 80, "contact_atoms_over_3.6_angstrom_from_the_semiconductors": 56, "structure_from_the_learned_potential": {"lattice_angstrom": [[-3.239, -5.61, 0.0], [6.478, -5.61, 0.0], [-1.164, -1.738, 36.569]], "species": ["B", "B", "Fe", "Fe", "Fe", "Fe", "Fe", "Fe", "Fe", "Fe", "B", "B", "B", "B", "Fe", "Fe", "Fe", "Fe", "Fe", "Fe", "Fe", "Zn", "O", "O", "O", "O", "O", "O", "Zn", "Zn", "Zn", "Zn", "Zn", "O", "O", "O", "O", "O", "O", "Zn", "Zn", "Zn", "Zn", "Zn", "Zn", "O", "O", "O", "O", "O", "O", "Zn", "Zn", "Zn", "Zn", "Zn", "Zn", "O", "O", "O", "O", "O", "O", "Zn", "Zn", "Zn", "Zn", "Zn", "Zn", "O", "O", "O", "O", "O", "O", "Zn", "Zn", "Zn", "Zn", "Zn", "Zn", "O", "O", "O", "O", "O", "O", "Zn", "Zn", "Zn", "Zn", "Zn", "Zn", "O", "O", "O", "O", "O", "O", "Zn", "Zn", "Zn", "Zn", "Zn", "Zn", "Zn", "Zn", "O", "Zn", "O", "O", "Zn", "O", "Zn", "O", "O", "Zn", "O", "Zn", "Zn", "O", "Zn", "O", "O", "O", "O", "Zn", "Zn", "Zn", "Fe", "Fe", "Fe", "Fe", "B", "Fe", "Fe", "B", "B", "Fe", "B", "B", "B", "Fe", "Fe", "Fe", "Fe", "Fe", "Fe", "Fe", "Fe", "B", "B", "B", "B", "Fe", "Fe", "Fe", "Fe", "Fe", "Fe", "Fe", "Fe", "B", "B", "B", "B", "Fe", "Fe", "Fe", "Fe", "Fe", "Fe", "Fe", "Fe", "B", "B", "B", "B", "Fe", "Fe", "Fe", "Fe", "Fe", "Fe", "Fe", "Fe", "B", "B"], "cartesian_positions_angstrom": [[0.809, -8.827, -14.848], [-2.489, -6.036, -14.847], [4.288, -8.137, -14.725], [1.076, -5.304, -14.646], [3.677, -5.224, -14.395], [0.418, -2.497, -14.38], [2.649, -10.013, -14.288], [-0.667, -7.112, -14.254], [1.982, -7.29, -14.012], [-1.23, -4.553, -14.038], [5.428, -6.523, -13.95], [2.244, -3.681, -13.896], [3.761, -6.949, -13.163], [0.564, -4.094, -13.043], [0.75, -8.946, -12.81], [0.659, -0.638, -12.789], [-1.05, -2.467, -12.597], [2.392, -5.29, -12.531], [0.079, -5.931, -12.491], [4.796, -5.53, -12.289], [1.644, -2.641, -12.294], [3.262, -9.159, -11.855], [6.391, -5.588, -11.086], [1.54, -8.433, -11.045], [-1.57, -2.857, -10.819], [3.309, -5.568, -10.798], [-0.016, -5.714, -10.625], [1.631, -2.791, -10.453], [1.678, -6.697, -10.173], [-0.023, -3.826, -10.088], [-1.765, -6.446, -10.089], [3.355, -3.711, -10.029], [4.834, -6.706, -10.01], [1.64, -6.552, -8.228], [-1.66, -6.516, -8.152], [-0.002, -3.754, -8.135], [4.868, -6.549, -8.134], [3.253, -3.734, -8.108], [3.239, -9.333, -8.085], [1.605, -2.789, -7.525], [0.009, -5.637, -7.532], [-1.652, -2.855, -7.499], [1.678, -8.425, -7.501], [3.224, -11.138, -7.494], [3.228, -5.615, -7.496], [1.61, -8.401, -5.524], [0.003, -5.615, -5.564], [-1.609, -2.802, -5.52], [3.234, -5.61, -5.542], [1.62, -2.804, -5.552], [-0.002, -0.004, -5.518], [3.237, -3.735, -4.906], [-1.62, -6.546, -4.906], [3.238, -9.345, -4.909], [1.614, -6.542, -4.896], [0.004, -3.745, -4.908], [4.86, -6.548, -4.901], [3.239, -3.74, -2.929], [-1.619, -6.545, -2.929], [3.239, -9.35, -2.929], [1.619, -6.545, -2.929], [0.0, -3.74, -2.929], [4.858, -6.545, -2.929], [1.619, -8.415, -2.296], [0.0, -5.61, -2.296], [-1.619, -2.805, -2.296], [3.239, -5.61, -2.296], [1.619, -2.805, -2.296], [0.0, 0.0, -2.296], [1.619, -8.415, -0.316], [0.0, -5.61, -0.316], [-1.619, -2.805, -0.316], [3.239, -5.61, -0.316], [1.619, -2.805, -0.316], [0.0, 0.0, -0.316], [3.239, -3.74, 0.316], [-1.619, -6.545, 0.316], [3.239, -9.35, 0.316], [1.619, -6.545, 0.316], [0.0, -3.74, 0.316], [4.858, -6.545, 0.316], [3.239, -3.74, 2.296], [-1.619, -6.545, 2.296], [3.239, -9.35, 2.296], [1.619, -6.545, 2.296], [0.0, -3.74, 2.296], [4.858, -6.545, 2.296], [1.619, -8.415, 2.929], [0.0, -5.61, 2.929], [-1.619, -2.805, 2.929], [3.239, -5.61, 2.929], [1.619, -2.805, 2.929], [0.0, 0.0, 2.929], [1.625, -8.427, 4.916], [-0.009, -5.604, 4.916], [-1.627, -2.801, 4.929], [3.257, -5.624, 4.914], [1.598, -2.797, 4.91], [0.003, 0.01, 4.923], [3.219, -3.741, 5.473], [-1.624, -6.544, 5.531], [3.243, -9.352, 5.55], [1.617, -6.547, 5.48], [-0.01, -3.738, 5.541], [4.88, -6.546, 5.542], [0.052, 0.008, 8.189], [-1.619, -2.795, 8.153], [3.18, -3.746, 7.45], [3.244, -5.612, 8.027], [-1.619, -6.544, 7.528], [1.624, -6.556, 7.464], [0.017, -5.626, 8.096], [3.24, -9.346, 7.572], [1.55, -8.427, 8.03], [4.92, -6.541, 7.556], [-0.023, -3.741, 7.54], [1.603, -2.802, 8.142], [1.407, -8.465, 9.998], [3.042, -9.204, 10.671], [4.919, -6.462, 10.728], [1.56, -2.796, 10.123], [-0.017, -3.851, 10.819], [0.139, 0.059, 10.284], [3.287, -5.652, 9.988], [4.816, -8.386, 10.226], [0.064, -5.676, 10.072], [1.703, -6.664, 10.705], [3.099, -3.851, 10.835], [-1.422, -6.609, 10.977], [6.698, -5.251, 12.478], [4.645, -8.32, 12.468], [1.408, -5.226, 12.677], [4.049, -5.378, 12.814], [2.416, -9.322, 12.848], [0.894, -2.639, 12.825], [2.398, -7.298, 13.156], [2.625, -3.765, 13.175], [5.753, -6.798, 13.151], [-0.793, -4.67, 13.15], [2.708, -1.914, 13.264], [4.172, -7.073, 14.051], [0.866, -4.204, 14.29], [4.293, -3.39, 14.295], [1.159, -0.663, 14.37], [3.66, -9.217, 14.466], [0.461, -6.435, 14.553], [2.634, -5.394, 14.672], [-0.623, -2.692, 14.595], [5.312, -5.498, 14.818], [2.05, -2.688, 15.045], [2.23, -7.495, 15.176], [-0.967, -4.719, 15.178], [0.582, -7.946, 16.089], [3.778, -10.733, 16.025], [4.017, -7.131, 16.165], [0.769, -4.356, 16.296], [3.416, -4.391, 16.559], [0.163, -1.588, 16.509], [2.358, -9.139, 16.485], [-0.89, -6.338, 16.545], [1.741, -6.372, 16.858], [-1.52, -3.55, 16.816], [5.215, -5.574, 16.952], [1.932, -2.8, 17.083], [3.501, -6.014, 17.916], [0.208, -3.198, 17.949], [3.727, -10.831, 18.112], [0.482, -8.039, 18.161], [3.11, -8.086, 18.387], [-0.122, -5.286, 18.43], [5.259, -7.149, 18.402], [2.041, -4.402, 18.455], [4.696, -4.466, 18.721], [1.418, -1.638, 18.707], [-1.559, -3.644, 18.894], [1.657, -6.48, 18.929], [3.237, -9.692, 19.79], [-0.059, -6.908, 19.836], [0.174, -3.29, 20.026], [3.418, -6.089, 20.015], [6.06, -6.182, 20.328], [2.799, -3.376, 20.353], [-1.493, -5.29, 20.302], [1.746, -8.107, 20.304], [4.352, -8.11, 20.574], [1.12, -5.329, 20.589], [1.392, -1.738, 20.772], [4.563, -4.551, 20.845]]}, "structure_relaxed_in_r2scan": {"lattice_angstrom": [[-3.239, -5.61, 0.0], [6.478, -5.61, 0.0], [-0.83, -1.724, 37.739]], "species": ["B", "B", "Fe", "Fe", "Fe", "Fe", "Fe", "Fe", "Fe", "Fe", "B", "B", "B", "B", "Fe", "Fe", "Fe", "Fe", "Fe", "Fe", "Fe", "Zn", "O", "O", "O", "O", "O", "O", "Zn", "Zn", "Zn", "Zn", "Zn", "O", "O", "O", "O", "O", "O", "Zn", "Zn", "Zn", "Zn", "Zn", "Zn", "O", "O", "O", "O", "O", "O", "Zn", "Zn", "Zn", "Zn", "Zn", "Zn", "O", "O", "O", "O", "O", "O", "Zn", "Zn", "Zn", "Zn", "Zn", "Zn", "O", "O", "O", "O", "O", "O", "Zn", "Zn", "Zn", "Zn", "Zn", "Zn", "O", "O", "O", "O", "O", "O", "Zn", "Zn", "Zn", "Zn", "Zn", "Zn", "O", "O", "O", "O", "O", "O", "Zn", "Zn", "Zn", "Zn", "Zn", "Zn", "Zn", "Zn", "O", "Zn", "O", "O", "Zn", "O", "Zn", "O", "O", "Zn", "O", "Zn", "Zn", "O", "Zn", "O", "O", "O", "O", "Zn", "Zn", "Zn", "Fe", "Fe", "Fe", "Fe", "B", "Fe", "Fe", "B", "B", "Fe", "B", "B", "B", "Fe", "Fe", "Fe", "Fe", "Fe", "Fe", "Fe", "Fe", "B", "B", "B", "B", "Fe", "Fe", "Fe", "Fe", "Fe", "Fe", "Fe", "Fe", "B", "B", "B", "B", "Fe", "Fe", "Fe", "Fe", "Fe", "Fe", "Fe", "Fe", "B", "B", "B", "B", "Fe", "Fe", "Fe", "Fe", "Fe", "Fe", "Fe", "Fe", "B", "B"], "cartesian_positions_angstrom": [[0.784, -8.723, -15.169], [-2.464, -5.937, -15.164], [4.256, -7.931, -15.099], [1.014, -5.108, -15.071], [3.702, -5.167, -14.754], [0.429, -2.408, -14.723], [2.662, -9.819, -14.492], [-0.605, -7.081, -14.624], [2.009, -7.194, -14.388], [-1.207, -4.449, -14.329], [5.48, -6.377, -14.234], [2.29, -3.569, -14.214], [3.813, -6.83, -13.475], [0.639, -4.026, -13.345], [0.819, -8.691, -12.91], [0.69, -0.414, -12.974], [-0.984, -2.486, -12.79], [2.433, -5.257, -12.758], [-0.039, -5.869, -12.517], [4.824, -5.502, -12.367], [1.717, -2.608, -12.348], [3.29, -9.238, -11.618], [6.38, -5.608, -11.001], [1.536, -8.428, -11.057], [-1.547, -2.801, -10.907], [3.284, -5.591, -10.803], [0.003, -5.66, -10.622], [1.614, -2.776, -10.496], [1.683, -6.657, -10.168], [-0.052, -3.778, -10.057], [-1.748, -6.429, -10.083], [3.324, -3.741, -10.051], [4.834, -6.664, -10.02], [1.636, -6.558, -8.215], [-1.65, -6.516, -8.143], [-0.005, -3.747, -8.114], [4.865, -6.555, -8.128], [3.252, -3.74, -8.126], [3.24, -9.337, -8.113], [1.614, -2.785, -7.522], [0.012, -5.634, -7.527], [-1.663, -2.849, -7.491], [1.676, -8.432, -7.512], [3.225, -11.143, -7.501], [3.229, -5.617, -7.5], [1.613, -8.407, -5.528], [0.005, -5.616, -5.555], [-1.61, -2.804, -5.512], [3.236, -5.612, -5.54], [1.622, -2.803, -5.547], [-0.002, -0.005, -5.519], [3.239, -3.736, -4.907], [-1.619, -6.544, -4.906], [3.237, -9.348, -4.907], [1.617, -6.547, -4.898], [0.007, -3.744, -4.908], [4.861, -6.547, -4.9], [3.239, -3.74, -2.929], [-1.619, -6.545, -2.929], [3.239, -9.35, -2.929], [1.619, -6.545, -2.929], [0.0, -3.74, -2.929], [4.858, -6.545, -2.929], [1.619, -8.415, -2.296], [0.0, -5.61, -2.296], [-1.619, -2.805, -2.296], [3.239, -5.61, -2.296], [1.619, -2.805, -2.296], [0.0, 0.0, -2.296], [1.619, -8.415, -0.316], [0.0, -5.61, -0.316], [-1.619, -2.805, -0.316], [3.239, -5.61, -0.316], [1.619, -2.805, -0.316], [0.0, 0.0, -0.316], [3.239, -3.74, 0.316], [-1.619, -6.545, 0.316], [3.239, -9.35, 0.316], [1.619, -6.545, 0.316], [0.0, -3.74, 0.316], [4.858, -6.545, 0.316], [3.239, -3.74, 2.296], [-1.619, -6.545, 2.296], [3.239, -9.35, 2.296], [1.619, -6.545, 2.296], [0.0, -3.74, 2.296], [4.858, -6.545, 2.296], [1.619, -8.415, 2.929], [0.0, -5.61, 2.929], [-1.619, -2.805, 2.929], [3.239, -5.61, 2.929], [1.619, -2.805, 2.929], [0.0, 0.0, 2.929], [1.616, -8.427, 4.906], [-0.012, -5.608, 4.906], [-1.63, -2.807, 4.912], [3.242, -5.62, 4.904], [1.597, -2.803, 4.901], [0.0, 0.004, 4.91], [3.218, -3.741, 5.503], [-1.625, -6.549, 5.545], [3.236, -9.352, 5.555], [1.61, -6.549, 5.507], [-0.012, -3.741, 5.551], [4.867, -6.549, 5.54], [0.022, -0.004, 8.167], [-1.629, -2.796, 8.176], [3.182, -3.742, 7.469], [3.225, -5.611, 8.073], [-1.623, -6.559, 7.521], [1.605, -6.557, 7.476], [0.001, -5.62, 8.145], [3.225, -9.346, 7.548], [1.556, -8.424, 8.086], [4.88, -6.546, 7.525], [-0.03, -3.742, 7.531], [1.59, -2.814, 8.18], [1.464, -8.459, 10.058], [3.1, -9.274, 10.708], [4.86, -6.471, 10.782], [1.562, -2.832, 10.156], [-0.053, -3.816, 10.925], [0.067, 0.015, 10.173], [3.24, -5.636, 10.024], [4.818, -8.381, 10.187], [0.035, -5.654, 10.107], [1.66, -6.647, 10.787], [3.15, -3.822, 10.852], [-1.497, -6.607, 10.891], [6.74, -5.331, 12.576], [4.538, -8.286, 12.699], [1.602, -5.075, 12.725], [4.203, -5.252, 13.055], [2.545, -9.279, 13.006], [0.969, -2.504, 13.076], [2.399, -7.222, 13.328], [2.807, -3.536, 13.343], [5.763, -6.773, 13.582], [-0.693, -4.703, 13.335], [2.915, -1.797, 13.545], [4.184, -7.015, 14.492], [0.964, -4.183, 14.534], [4.434, -3.256, 14.582], [1.216, -0.637, 14.64], [3.8, -9.159, 14.843], [0.618, -6.286, 14.951], [2.828, -5.295, 14.997], [-0.457, -2.617, 15.028], [5.464, -5.496, 15.322], [2.223, -2.716, 15.417], [2.474, -7.408, 15.491], [-0.816, -4.686, 15.518], [0.785, -7.862, 16.476], [3.996, -10.706, 16.46], [4.208, -7.025, 16.664], [0.949, -4.23, 16.691], [3.644, -4.329, 17.011], [0.376, -1.549, 17.015], [2.587, -9.044, 16.964], [-0.668, -6.252, 17.006], [1.98, -6.352, 17.336], [-1.289, -3.568, 17.329], [5.434, -5.508, 17.512], [2.174, -2.714, 17.553], [3.733, -5.937, 18.5], [0.47, -3.143, 18.522], [3.94, -10.705, 18.67], [0.711, -7.883, 18.667], [3.347, -8.011, 19.012], [0.115, -5.215, 19.027], [5.536, -7.106, 19.012], [2.301, -4.302, 19.012], [4.952, -4.426, 19.355], [1.705, -1.628, 19.375], [-1.31, -3.573, 19.521], [1.932, -6.368, 19.527], [3.474, -9.614, 20.491], [0.234, -6.806, 20.509], [0.435, -3.151, 20.707], [3.691, -5.95, 20.701], [6.3, -6.084, 21.074], [3.068, -3.28, 21.029], [-1.218, -5.181, 21.014], [2.029, -7.978, 21.025], [4.692, -8.086, 21.358], [1.459, -5.283, 21.369], [1.646, -1.64, 21.572], [4.885, -4.437, 21.566]]}}], "notes_on_the_results": {"why_null": "Values of electron_barrier_eV, hole_barrier_eV, barrier_standard_error_eV, barrier_standard_error_is and rough_electron_barrier_at_the_opposite_face_eV that aren't known to be sound are left out.", "notes": ["the search could add or remove atoms at the chemical potentials given, as if from a reservoir, and the interface energy includes what that gained; had the two crystals been their only source, with pure elements left over, the same cells would give 2.44 J/m², or less if those elements reacted in turn", "the learned potential has this contact's own cell up to 4% from r²SCAN's, so its choice of cells is less sure", "the learned potential has no spin; in r²SCAN the moments were started parallel, and some may have turned over; no other start was tried, though another order may lie lower, and the real crystal may be antiferromagnetic or nonmagnetic"]}, "run_times": ["structure search with the learned potential PET-MAD, 3 runs (188 to 224 atoms): 792 to 1,000 s each on 16 vCPUs (AMD EPYC).", "r²SCAN relaxation in our DFT code, 2 runs (188 to 224 atoms): 2,182 to 3,432 s each on 16 vCPUs (Intel Xeon).", "r²SCAN single point in our DFT code (224 atoms): 5,979 s on 60 vCPUs (Intel Xeon).", "r²SCAN single point in our DFT code (188 atoms): 391 s on 60 vCPUs (Intel Xeon).", "r²SCAN relaxation of the bulk contact, strained and unstrained, in our DFT code, 2 runs (6 atoms): 90 to 137 s each on 4 vCPUs (AMD EPYC)."]}